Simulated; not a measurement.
{"formula": "Sr4NiO6", "space_group": "R-3c", "property": "large polarons", "method": {"name": "r²SCAN+U (U = 2.4 eV on Ni), by Fröhlich's model and Feynman's solution of it, from the band masses, the Born charges and the vibrations at Γ", "program": "dft", "known_error": "In our tests on six simple semiconductors and halides, the electrons' coupling lay within 20% of the value that follows from measurements in five (listed by Devreese, arXiv:cond-mat/0004497) and was half of it in CuCl (whose measured phonon we took from memory), and holes, edges of d or f bands and compounds of Pb, Bi or Po weren't tested."}, "notes": ["Masses are in electron masses, at the polar phonons' energy from each band edge, and α is the Fröhlich coupling. The model leaves out short-range forces, which can trap a carrier whatever its α.", "Here k is in the reciprocal vectors of the cell that is given.", "The remaining notes are on the crystal's structure and ground state.", "In a compound of low-spin Fe, Co or Ni without moments, the gap in r²SCAN+U can be too wide as well as too narrow."], "structure": {"cell": {"a": 9.574, "c": 11.827}, "sites": [["Sr", "6a", 0, 0, 0.25], ["Sr", "18e", 0.3717, 0, 0.25], ["Ni", "6b", 0, 0, 0], ["O", "36f", 0.0244, 0.1775, 0.4051]], "relaxed_in": "r²SCAN+U (U = 2.4 eV on Ni)", "starting_structure": "a guess, made by putting other elements into another crystal's structure, and relaxing or resizing it with learned potentials"}, "values": {"electron_frohlich_coupling": 4.3, "electron_polaron_binding_meV": 233, "electron_polaron_mass_m_e": null, "hole_frohlich_coupling": null, "hole_polaron_binding_meV": null, "hole_polaron_mass_m_e": null, "mean_longitudinal_polar_phonon_meV": 51}, "ground_state": {"method": "r²SCAN+U", "program": "dft", "energy_above_hull_meV_per_atom": 18, "magnetic_order": "none"}, "notes_on_the_results": {"notes": ["ε∞ is 4.80 and ε₀ is 15.2, and 1/ε∞ − 1/ε₀, as a mean over directions, is 0.143. The longitudinal polar modes that screen most lie between 35 and 68 meV.", "Electrons, at Γ: the conductivity mass is 3.8, and α uses ⟨√m⟩² = 3.3, over 2 bands. Summed over the polar modes, α is 4.30, and with a mean phonon of 51 meV the length √(ħ/2mω) is 4.8 Å. The polaron is bound by 233 meV, and its mass is 14. With the band's anisotropy, the coupling adds to the polaron's mass, to first order, as α = 5.18 would in a round band. The bands' mixing, which is left out, would make the polaron heavier. By direction and band, the masses run from about 1.6 to 13 or more, so one mass stands for them only roughly. So heavy a carrier, with so short a length, may really be a small polaron, which this model doesn't describe. Many carriers would lie further from the edge than the band was followed, so the conductivity mass and the polaron's mass are rough. The band is no ellipsoid, and by a rough estimate its warping could change the polaron's mass by over a fifth. So the polaron's mass counts as no value.", "Holes, at Γ: the conductivity mass is 6.2, and α uses ⟨√m⟩² = 4.0, over 2 bands. Summed over the polar modes, α is 4.77, and with a mean phonon of 50 meV the length √(ħ/2mω) is 4.4 Å. The polaron is bound by 257 meV, and its mass is 26. With the band's anisotropy, the coupling adds to the polaron's mass, to first order, as α = 5.72 would in a round band. The bands' mixing, which is left out, would make the polaron heavier. By direction and band, the masses run from about 1.2 to 13 or more, so one mass stands for them only roughly. The polaron's mass is unsure, since at so strong a coupling it rises steeply with any error in α, and the carrier may trap itself. Many carriers would lie further from the edge than the band was followed, so the conductivity mass and the polaron's mass are rough. None of these numbers for the holes counts as a value, since in some directions their band turns back short of the energy at which its mass is fitted, so that the fitted masses jump from one direction to the next, and since in r²SCAN+U another valley at the zone-boundary point k = (0, 0.5, 1), or a flat stretch of the band, lies within 0.05 eV of their edge, and the model leaves that out.", "Each band within 0.12 eV of an edge is calculated out to 0.4 Å⁻¹ from it, and interpolated smoothly between the calculated directions. The conductivity mass is from the carriers' mean squared speed in those bands, by Boltzmann's weights. Their kT is set to two fifths of the phonons' energy, so that a parabolic band's current would be carried at that energy.", "For the coupling and the range of masses, a band is taken as a parabola in each direction, which understates α and the polaron's mass where it flattens further out. Where it doesn't reach the phonons' energy, the parabola is fitted where it comes nearest to that, and is rough. In the coupling, a split-off band counts by its Boltzmann factor at 300 K, or is left out if it's over 0.04 eV away and flat in some direction. A polaron's mass is the conductivity mass times the factor that Feynman's whole solution gives for the ellipsoid that best fits its band."]}, "run_times": {"this_property": ["r²SCAN+U DFPT Γ-point phonons, permittivity and Born charges with their ground state (22 atoms, 54 k-points, 96-point k-mesh for the field's response in a reduced basis): 10 min on 16 vCPUs (AMD EPYC).", "r²SCAN+U single point with band energies, 5 runs (22 atoms, 128 k-points): from 11 s (bands at 17 k-points) to 16 s (bands at 56 k-points) on 16 vCPUs (AMD EPYC), summing to 67 s.", "r²SCAN+U single point with band energies (22 atoms, 128 k-points, bands at 1 k-point): 16 s on 4 vCPUs (AMD EPYC).", "Together these used 3.0 vCPU-hours."]}}